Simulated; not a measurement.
{"material": "amorphous SiO₂/largely crystalline HfO₂ with an oxide layer of 75% La and 25% Mg", "family": "dipole layers between amorphous silica and largely crystalline hafnia", "design": {"dopant": "La", "codopant": "Mg", "share": 25}, "added_cations_1e14_per_cm2": {"La": 5.44, "Mg": 1.81}, "method": "Learned potentials made this structure. NEP89 quenched the two films, and PET-MAD relaxed them, and then, with every mass set to 25 u, melted the middle of the stack at 5000 K, held it at 3200 K for 4.5 ps, cooled it to 1400 K in 9 ps and then to 100 K, and relaxed it. r²SCAN at 500 eV (PAW, Γ point, dipole correction) then relaxed it for up to 12 steps, towards 0.12 eV/Å. Atoms tagged 0 stayed where the potentials put them, and those tagged 2 moved as one body. The undoped stacks' and crystalline oxides' values were calculated beforehand in the DFT code, with the same PAW files. A threshold shift is the vacuum step of a blank, which is the same stack with a layer of HfO₂, less this stack's.", "check_against_measurements": "This method missed its check: for six elements, differences between mean shifts were 0.32 V off, where 0.25 was allowed and predicting no change gives 0.44. That supports a large change's direction, and not its size. The other quantities are unchecked.", "limits": "There is no silicon channel, gate metal or fixed charge, and the layer was put at the interface by hand. The potentials have no explicit long-range electrostatics. PET-MAD's energies favour large dipoles more than r²SCAN's do, so it probably exaggerates differences between layers. The slab's free faces can set its gap. The melt's height is fixed by an assumed volume for each oxide, which the added thickness mostly repeats.", "note": "This is one small glass. Its step scatters from glass to glass by 0.6 to 1.2 V, depending on the layer, so only the mean of many is a prediction. A state's shares are as the DFT code divides it among the atoms, and another division would give other shares.", "zero_of_the_shifts": "The blank only adds HfO₂ to HfO₂, which should shift nothing, yet its vacuum step lies 0.26 ± 0.05 V from that of the stack with no layer, for an unknown cause. So the zero of these shifts is unsure by about that much, and those from the blank were mostly more negative than the measured ones.", "threshold_shift_of_all_cells_V": {"mean": -0.544, "standard_error": 0.069, "cells": 126, "mean_from_the_stack_with_no_layer": -0.279}, "r2SCAN": {"vacuum_step_hafnia_less_silica_eV": 0.354, "slab_gap_eV": 3.872, "highest_filled_state_shares": {"Si": 0.0, "O": 0.95, "Hf": 0.05, "La": 0.0, "Mg": 0.0}, "lowest_empty_state_shares": {"Si": 0.19, "O": 0.65, "Hf": 0.01, "La": 0.13, "Mg": 0.02}, "threshold_shift_V": -2.22, "largest_force_left_eV_per_angstrom": 0.089, "dopants": {"La": {"effective_coordination_number": 5.19, "oxygen_bond_angstrom": 2.417, "share_of_its_oxygens_on_Si": 0.62, "share_of_its_oxygens_on_Hf": 0.33}, "Mg": {"effective_coordination_number": 4.07, "oxygen_bond_angstrom": 2.006, "share_of_its_oxygens_on_Si": 0.56, "share_of_its_oxygens_on_Hf": 0.33}}, "Si_O_Si_bridges": 42, "oxygens_on_one_Si": 12, "O_O_bonds": 0}, "structure_from_the_learned_potentials": {"cell_angstrom": [10.5, 10.5, 29.0], "elements": "Si O O O O Si O Si O O O O O O O O Si O O O O Si Si O Si Si Si Si O O O O O O O O O Si O O O Si Si O O O Si O Si Si Si Si O O Si O O O O O O O Si Si O O Si Si O Si O O O O O O O Hf O O O O O O Hf Hf Hf Hf Hf Hf Hf O O Hf Hf Hf Hf Hf Hf Hf Hf Hf Hf O O O O O Hf O O O Hf O O Hf O O O O O O O O O O O O O Hf O O Hf O O O O O Hf O O O O O La Mg O La O La Mg O O O O O O O O O La La La", "tags": "0000011001100101111111111000100010000001101111100111010010010100111111102211121211121211122221211111122122122111212211122212221222112222111221121111111111111111111", "positions_angstrom": [[9.438, 1.567, 7.259], [3.667, 6.087, 7.419], [10.252, 8.343, 5.639], [7.912, 2.169, 7.412], [0.241, 3.894, 8.54], [10.316, 7.56, 12.225], [5.553, 0.393, 11.501], [0.986, 3.529, 7.167], [6.335, 0.138, 7.174], [6.585, 5.065, 11.012], [3.505, 6.24, 11.283], [3.45, 8.221, 8.942], [4.907, 9.695, 5.282], [1.187, 2.172, 10.863], [9.073, 8.654, 8.138], [0.012, 3.826, 12.674], [9.493, 4.814, 13.425], [7.87, 10.163, 12.26], [0.954, 5.48, 10.364], [1.41, 9.064, 15.37], [4.566, 2.817, 11.206], [6.384, 6.659, 10.634], [6.45, 0.077, 12.911], [9.4, 6.324, 12.785], [10.159, 4.962, 9.561], [6.342, 1.71, 7.529], [2.511, 9.424, 8.352], [1.383, 8.343, 5.842], [10.013, 8.904, 13.029], [2.467, 2.821, 7.29], [5.47, 8.047, 7.222], [5.261, 2.635, 6.713], [9.682, 0.947, 13.66], [9.355, 0.16, 6.479], [1.267, 4.969, 6.493], [10.402, 2.577, 6.403], [9.43, 6.233, 8.879], [3.481, 10.419, 5.694], [10.253, 1.352, 8.653], [1.807, 10.328, 9.525], [5.384, 6.542, 9.369], [2.72, 5.62, 6.172], [2.016, 5.749, 11.54], [9.034, 4.248, 10.48], [5.839, 1.717, 9.084], [5.815, 7.332, 11.956], [1.335, 2.944, 12.316], [7.583, 8.795, 5.894], [6.082, 9.27, 6.358], [5.707, 1.867, 10.7], [2.677, 9.28, 14.418], [9.053, 7.681, 9.427], [2.229, 6.995, 5.408], [10.101, 0.164, 11.04], [9.071, 9.065, 6.55], [2.196, 9.582, 5.124], [1.331, 6.974, 12.398], [1.453, 8.596, 7.448], [3.56, 4.339, 5.506], [7.598, 7.565, 10.095], [3.37, 10.364, 7.334], [10.08, 7.944, 10.651], [4.518, 7.212, 8.231], [3.714, 2.834, 6.193], [6.433, 1.333, 13.931], [8.021, 4.172, 12.974], [9.448, 10.371, 12.517], [7.726, 3.949, 11.364], [2.378, 9.783, 12.89], [0.582, 0.905, 10.01], [7.192, 2.467, 11.14], [3.457, 1.497, 5.263], [0.314, 9.809, 21.85], [3.819, 2.035, 22.058], [3.823, 8.809, 18.147], [0.376, 0.973, 18.088], [3.846, 0.984, 18.081], [7.317, 0.562, 23.439], [9.081, 0.668, 19.903], [7.313, 9.808, 21.852], [5.611, 3.432, 20.178], [7.395, 8.752, 18.209], [2.045, 3.439, 20.157], [5.565, 6.969, 23.87], [7.33, 4.81, 19.706], [3.817, 0.561, 23.437], [9.046, 2.136, 18.466], [7.307, 10.078, 19.713], [2.053, 7.432, 18.568], [2.066, 8.4, 22.334], [9.066, 3.153, 22.354], [9.064, 4.527, 23.823], [2.067, 1.712, 23.874], [9.075, 7.416, 18.624], [5.566, 8.399, 22.334], [0.35, 10.106, 19.7], [2.131, 2.224, 18.441], [5.566, 2.227, 18.465], [5.592, 7.394, 18.416], [3.821, 4.868, 19.731], [3.834, 10.1, 19.701], [7.315, 5.819, 23.449], [3.815, 5.82, 23.448], [9.043, 3.406, 20.17], [9.065, 6.968, 23.869], [5.564, 9.774, 23.801], [7.403, 6.241, 18.162], [2.064, 4.527, 23.823], [5.567, 3.151, 22.355], [3.482, 0.083, 15.121], [7.348, 3.482, 18.139], [2.096, 0.709, 19.91], [0.315, 5.818, 23.447], [5.585, 5.925, 19.902], [3.814, 4.559, 21.869], [0.316, 0.562, 23.437], [9.307, 2.269, 16.365], [9.571, 4.715, 15.008], [5.572, 8.658, 20.127], [0.315, 4.56, 21.868], [5.565, 4.527, 23.823], [7.316, 4.561, 21.868], [3.756, 6.297, 18.178], [0.316, 2.037, 22.059], [9.068, 9.772, 23.802], [2.064, 6.968, 23.868], [5.547, 2.179, 16.342], [3.816, 7.283, 22.052], [0.315, 7.282, 22.051], [9.066, 8.398, 22.334], [9.06, 8.653, 20.216], [9.083, 5.961, 20.04], [2.068, 3.151, 22.354], [9.067, 1.711, 23.876], [7.315, 7.282, 22.051], [7.318, 2.037, 22.06], [0.26, 3.533, 18.255], [1.862, 2.644, 16.333], [0.315, 4.848, 19.771], [5.569, 1.712, 23.876], [2.067, 9.774, 23.803], [2.084, 8.667, 20.17], [0.291, 8.714, 18.247], [3.811, 9.808, 21.849], [5.545, 6.815, 14.353], [0.182, 3.795, 16.335], [3.598, 7.942, 14.147], [3.763, 2.635, 14.844], [3.84, 3.507, 18.259], [0.581, 0.692, 15.491], [4.456, 4.534, 11.984], [4.896, 4.56, 13.946], [0.32, 6.242, 18.145], [5.667, 7.754, 16.366], [2.365, 4.262, 12.182], [7.282, 0.947, 18.089], [5.567, 0.709, 19.917], [1.843, 2.105, 13.556], [2.047, 5.99, 20.007], [5.806, 9.355, 13.747], [7.469, 2.925, 15.258], [5.417, 10.074, 16.185], [3.85, 8.698, 11.729]]}, "structure_after_r2SCAN": {"cell_angstrom": [10.5, 10.5, 29.0], "elements": "Si O O O O Si O Si O O O O O O O O Si O O O O Si Si O Si Si Si Si O O O O O O O O O Si O O O Si Si O O O Si O Si Si Si Si O O Si O O O O O O O Si Si O O Si Si O Si O O O O O O O Hf O O O O O O Hf Hf Hf Hf Hf Hf Hf O O Hf Hf Hf Hf Hf Hf Hf Hf Hf Hf O O O O O Hf O O O Hf O O Hf O O O O O O O O O O O O O Hf O O Hf O O O O O Hf O O O O O La Mg O La O La Mg O O O O O O O O O La La La", "tags": "0000011001100101111111111000100010000001101111100111010010010100111111102211121211121211122221211111122122122111212211122212221222112222111221121111111111111111111", "positions_angstrom": [[9.438, 1.567, 7.259], [3.667, 6.087, 7.419], [10.252, 8.343, 5.639], [7.912, 2.169, 7.412], [0.241, 3.894, 8.54], [10.403, 7.618, 12.132], [5.586, 0.378, 11.326], [0.986, 3.529, 7.167], [6.335, 0.138, 7.174], [6.681, 4.985, 10.797], [3.508, 6.286, 11.046], [3.45, 8.221, 8.942], [4.907, 9.695, 5.282], [1.315, 2.245, 10.716], [9.073, 8.654, 8.138], [0.081, 3.812, 12.532], [9.604, 4.883, 13.243], [7.927, 10.16, 12.154], [0.968, 5.523, 10.306], [1.493, 9.02, 15.307], [4.637, 2.855, 11.27], [6.475, 6.599, 10.565], [6.462, 0.024, 12.72], [9.449, 6.342, 12.515], [10.177, 4.97, 9.545], [6.342, 1.71, 7.529], [2.511, 9.424, 8.352], [1.383, 8.343, 5.842], [10.05, 8.916, 12.986], [2.467, 2.821, 7.29], [5.47, 8.047, 7.222], [5.261, 2.635, 6.713], [9.599, 0.919, 13.775], [9.355, 0.16, 6.479], [1.267, 4.969, 6.493], [10.402, 2.577, 6.403], [9.43, 6.233, 8.879], [3.481, 10.419, 5.694], [10.253, 1.352, 8.653], [1.8, 10.336, 9.497], [5.468, 6.556, 9.302], [2.72, 5.62, 6.172], [2.063, 5.793, 11.442], [9.099, 4.159, 10.413], [5.812, 1.788, 9.055], [5.833, 7.086, 11.919], [1.446, 2.986, 12.187], [7.583, 8.795, 5.894], [6.082, 9.27, 6.358], [5.732, 1.899, 10.67], [2.741, 9.19, 14.339], [9.104, 7.696, 9.425], [2.229, 6.995, 5.408], [10.191, 0.308, 11.131], [9.071, 9.065, 6.55], [2.196, 9.582, 5.124], [1.396, 6.987, 12.348], [1.453, 8.596, 7.448], [3.56, 4.339, 5.506], [7.666, 7.585, 10.138], [3.37, 10.364, 7.334], [10.196, 8.049, 10.56], [4.518, 7.212, 8.231], [3.714, 2.834, 6.193], [6.404, 1.233, 13.782], [8.115, 4.202, 12.872], [9.477, 10.399, 12.55], [7.791, 3.904, 11.285], [2.412, 9.647, 12.798], [0.625, 0.946, 9.998], [7.244, 2.42, 11.109], [3.457, 1.497, 5.263], [0.807, 10.207, 21.529], [4.312, 2.433, 21.737], [4.302, 9.171, 17.831], [0.871, 1.318, 17.839], [4.299, 1.308, 17.753], [7.81, 0.96, 23.118], [9.553, 1.051, 19.62], [7.806, 10.206, 21.53], [6.092, 3.81, 19.852], [7.871, 9.1, 17.915], [2.533, 3.837, 19.84], [6.058, 7.367, 23.548], [7.816, 5.173, 19.395], [4.31, 0.959, 23.116], [9.523, 2.506, 18.208], [7.795, 10.451, 19.389], [2.525, 7.791, 18.232], [2.558, 8.798, 22.013], [9.559, 3.551, 22.033], [9.557, 4.925, 23.502], [2.56, 2.11, 23.553], [9.562, 7.785, 18.314], [6.059, 8.797, 22.013], [0.833, 10.469, 19.42], [2.609, 2.59, 18.154], [6.046, 2.591, 18.144], [6.104, 7.744, 18.17], [4.303, 5.234, 19.41], [4.299, 10.474, 19.407], [7.808, 6.217, 23.128], [4.308, 6.218, 23.127], [9.538, 3.805, 19.86], [9.558, 7.366, 23.548], [6.057, 10.172, 23.48], [7.877, 6.593, 17.873], [2.556, 4.925, 23.502], [6.06, 3.549, 22.034], [3.508, 0.056, 14.96], [7.825, 3.818, 17.845], [2.588, 1.104, 19.637], [0.808, 6.216, 23.126], [6.066, 6.294, 19.62], [4.307, 4.957, 21.548], [0.81, 0.96, 23.116], [9.841, 2.5, 16.133], [9.801, 4.888, 14.803], [6.051, 9.047, 19.821], [0.808, 4.958, 21.547], [6.058, 4.925, 23.502], [7.809, 4.959, 21.547], [4.253, 6.651, 17.853], [0.809, 2.435, 21.738], [9.562, 10.17, 23.481], [2.557, 7.366, 23.546], [5.94, 2.479, 16.037], [4.309, 7.681, 21.731], [0.808, 7.68, 21.73], [9.559, 8.796, 22.013], [9.544, 9.044, 19.898], [9.574, 6.346, 19.723], [2.561, 3.549, 22.033], [9.56, 2.109, 23.555], [7.808, 7.68, 21.73], [7.811, 2.435, 21.739], [0.749, 3.892, 17.942], [2.31, 2.889, 16.036], [0.805, 5.233, 19.447], [6.062, 2.11, 23.555], [2.56, 10.172, 23.482], [2.582, 9.052, 19.837], [0.762, 9.095, 17.967], [4.304, 10.206, 21.528], [5.683, 6.832, 14.344], [0.621, 4.046, 16.012], [3.667, 7.86, 14.125], [4.09, 2.736, 14.483], [4.317, 3.853, 17.948], [0.955, 0.806, 15.42], [4.571, 4.702, 11.801], [4.985, 4.683, 13.722], [0.805, 6.611, 17.822], [6.115, 8.083, 16.127], [2.443, 4.328, 12.1], [7.789, 1.307, 17.736], [6.048, 1.084, 19.57], [1.953, 2.095, 13.382], [2.536, 6.38, 19.677], [5.738, 9.278, 13.407], [7.949, 2.674, 14.997], [5.52, 10.299, 15.972], [3.96, 8.667, 11.68]]}, "run_times": ["melt and quench of 2 cells with the learned potential PET-MAD, 64 runs (163 atoms): 2,056 to 5,463 s each on 4 vCPUs (AMD EPYC, Intel Xeon).", "r²SCAN relaxation, 126 runs (163 atoms): 130 to 1,142 s each on 16 vCPUs (AMD EPYC, Intel Xeon).", "HSE06 single point, 4 runs (163 atoms): 418 to 1,018 s each on 16 vCPUs (AMD EPYC, Intel Xeon)."]}